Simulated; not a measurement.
{"formula": "SrMgVF6", "space_group": "P-31c", "property": "magnetic ground state among collinear orders", "method": {"name": "r²SCAN+U (U = 1 eV on V)", "program": "dft", "known_error": "On oxides and halides with a U in our tests, it told rightly whether a magnet has a net moment or is an antiferromagnet in 158 of 184, missed measured ordered moments by 0.3 μB on average, and gave an order to 10 of 11 that really have none. Its competing phases and elements may have used one too. Put on one zero, their energies agreed within 0.13 meV per atom in nine of ten, but about one magnetic run in fifty ended in another state."}, "notes": ["The moments are spins alone, and a site's is that within a sphere whose radius is about 0.4 of its atom's shortest bond.", "In our tests on five chlorides and bromides, the gap in r²SCAN with a U was up to 1.5 eV too narrow. We have tested no fluoride, whose gap may be several eV too narrow."], "caution": "Some of these results are doubtful; see the notes after them.", "structure": {"cell": {"a": 5.352, "c": 10.333}, "sites": [["Sr", "2b", 0, 0, 0], ["Mg", "2c", "1/3", "2/3", 0.25], ["V", "2d", "2/3", "1/3", 0.25], ["F", "12i", 0.0136, 0.3672, 0.144]], "relaxed_in": "r²SCAN+U (U = 1 eV on V)", "starting_structure": "a calculated one from the Alexandria database"}, "values": {"magnetic_order": "ferromagnetic", "kind_of_order_is_decided_in_this_method": false, "net_moment_μB_per_formula_unit": 3.0, "magnetisation_T": 0.27, "site_moments_μB": {"V": 2.28}, "list_of_orders": [{"order": "spins opposed in 2/3 of the V–V pairs at 5.35 Å and 2/3 at 6.02 Å", "energy_meV_per_magnetic_atom": -0.2}, {"order": "spins opposed in 2/3 of the V–V pairs at 5.35 Å and half at 6.02 Å", "energy_meV_per_magnetic_atom": -0.1}, {"order": "spins opposed in 2/3 of the V–V pairs at 5.35 Å and 1/3 at 6.02 Å", "energy_meV_per_magnetic_atom": -0.1}, {"order": "spins opposed in none of the V–V pairs at 5.35 Å and all at 6.02 Å", "energy_meV_per_magnetic_atom": 0.0}, {"order": "parallel spins", "energy_meV_per_magnetic_atom": 0}]}, "ground_state": {"method": "r²SCAN+U", "program": "dft", "energy_above_hull_meV_per_atom": 29}, "notes_on_the_results": {"notes": ["By their coarse meshes of k-points, the list's energies can be several meV off.", "The lowest orders that were compared lie within 1 meV per magnetic atom of each other, so in this method the crystal would order only below about 10 K, if at all, unless other pairs of spins couple more strongly.", "The magnetic order is undecided, since the lowest states are too close to rank with confidence. One of them has opposed spins and no net moment, and the values are for another.", "This is the lowest state found from seven collinear starts. The list's distances and energies, per V, are from rougher runs with fewer k-points, on the structure relaxed from parallel spins. The differences below zero are too small for those runs to tell, and weren't followed up. The gap depends on the order: in r²SCAN+U and on the same k-points, another state, with opposed spins and no net moment, has a gap that is 0.12 eV wider. The list leaves out further states, from 0.0 up."]}}